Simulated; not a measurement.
{"formula": "BaAgIn2", "space_group": "R-3m", "property": "electric field gradients and quadrupole couplings", "method": {"name": "r²SCAN", "program": "dft", "known_error": "In our tests on 74 crystals, 83 quadrupole couplings of various elements lay typically 10% from the measured ones, and within 25% four times in five, though small ones can be far off."}, "notes": ["Spin–orbit coupling is left out, which can move the gradients at and beside In. In our tests it moved some heavy elements' by next to nothing, and Bi's in Bi₂Se₃ by over half."], "caution": "Some of these results are doubtful; see the notes after them.", "values": {"sites": null}, "structure": {"cell": {"a": 4.763, "c": 19.007}, "sites": [["Ba", "3a", 0, 0, 0], ["Ag", "3b", 0, 0, 0.5], ["In", "6c", 0, 0, 0.2089]], "relaxed_in": "r²SCAN", "starting_structure": "a calculated one from the Alexandria database"}, "ground_state": {"method": "r²SCAN", "program": "dft", "energy_above_hull_meV_per_atom": 87, "magnetic_order": "none"}, "notes_on_the_results": {"notes": ["The gradients are for atoms at rest. Vzz is the tensor's principal value of largest size, in 10²¹ V/m², and η its asymmetry. C_Q is the size of eQVzz/h, for ¹¹⁵In, which has spin 9/2 and Q = +772 mb (Stone, IAEA, INDC(NDS)-0833, 2021). None is given as a value, since a gradient at In didn't settle.", "The gradient at In didn't settle, since its Vzz of about −0.07 changes by 0.10 on a coarser mesh of k-points.", "Vzz at other sites: Ba −1.72, Ag +6.93.", "At another element's site that isn't called unsure, a coarser mesh of k-points may change the gradient by up to a quarter, or by 0.04 × 10²¹ V/m² where it is small.", "The remaining notes are on the crystal's structure and ground state.", "Another structure of this formula, one from Alexandria in space group P2_1/m, lies 40 meV per atom below the crystal."]}, "run_times": {"this_property": ["r²SCAN single point with electric field gradients, 2 runs (4 atoms): 10 s (4,000 k-points) and 22 s (8,640 k-points) on 16 vCPUs (Intel Xeon)."]}}